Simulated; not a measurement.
{"title": "Diffusion of Fe through Hf, by vacancies", "series": ["Fe in elemental metals, on the host's site", "Guests in Hf, on the host's site"], "method": "Plane-wave PAW DFT in our DFT code, in a neutral periodic cell of the ideal crystal, of fixed size, at 0 K, with no zero-point energy or spin–orbit coupling. The learned potential PET-MAD-S 1.6 proposed starting structures, and gives none of the values. r²SCAN relaxed them with quicker settings: a 2×2×2 k-mesh, a smearing of 0.2 eV, coarser grids, larger cores for a host's late metals, and plane waves that fade out around 390 eV. r²SCAN's energies are single points at those structures, on a 5×5×5 mesh (interpolated from a coarser one) with that cutoff at 510 eV and a search for lower electronic and magnetic states, and are extrapolated from a smearing of 0.1 eV to none. PBEsol, RPBE and optB86b-vdW gave single points on the coarse mesh, with spin only where r²SCAN has moments and with those structures stretched to each one's own lattice, and take r²SCAN's correction for the mesh.", "search": "The potential found 10 forms and tried 66 paths between them. r²SCAN then made 13 relaxations, screened the saddles that could matter by single points, and made 6 climbing-image elastic bands, from bent starts. No saddle's vibrations were calculated. The search allows one vacancy, within 5.7 Å of the guest, and at most one host atom on a wrong site, so it leaves out clusters of vacancies. This is diffusion through the perfect lattice, while in a real film grain boundaries are often much faster.", "definitions": "The migration barrier is the highest saddle of the lowest path found on which the guest can travel without end, over the defect's lowest form. The pair has to travel as a whole, so the vacancy must also get round the guest, or leave it and come back. A binding energy is positive where the two attract. The activation energies are the highest saddle over the lone guest on its site, with and without the cost of making the vacancy, and hold at low temperature while few guests are paired. But where a vacancy costs less than the binding energy, most guests on these sites are paired in equilibrium, so the one with equilibrium vacancies counts from the pair, and equals the migration barrier. Clusters aren't allowed for. A guest that prefers another sort of site has to pay that difference too. A removed host atom joins the host. A relaxation volume is by how much the defect would swell the crystal at a fixed shape (which the bulk modulus also assumes), and directions are on the conventional cell's three axes.", "known_errors": "Against measurements, the main method's activation energies were 7% off on average (0.23 eV, and at worst 32% too low, for Pt in Pt) for self-diffusion in 9 metals, and 6% off on average (0.22 eV, and at worst 17% too high, for Al in Zr) for 14 solutes in Ni, W, Ti and Zr. Differences between guests in one host were off by 0.28 eV, which is 74% of their mean size, and 10 of the 11 over 0.3 eV had the right sign. That misses our mark for the differences. The barrier wasn't checked apart from the other terms. In tests, a final mesh 1.6 times as dense moved 9 barriers by 0.01 eV on average (0.4% of their size, and 0.03 eV at most), and 21 vacancies' formation energies by 0.03 eV on average (1.4% of their size, and 0.13 eV at most). Cells of twice the size moved 14 barriers by 0.09 eV on average (3.0% of their size, and 0.39 eV at most), and 12 vacancies' formation energies by 0.07 eV on average (2.3% of their size, and 0.29 eV at most). VASP in our DFT code's place moved 7 barriers by 0.01 eV on average (0.3% of their size, and 0.02 eV at most), and 4 vacancies' formation energies by 0.01 eV on average (0.3% of their size, and 0.02 eV at most). The search can miss a lower path or form. Of 53 routes that a test searched again, twice as hard and with other potentials, 4 ended with a saddle or a resting form over 0.1 eV lower, and 2 with one that much higher, by up to 23% of the barrier. Binding energies are less sure in proportion. The denser mesh moved 7 of them by 0.03 eV on average (9% of their size, and 0.06 eV at most), and the larger cells moved 10 by 0.04 eV (10%, and 0.14 eV at most).", "host": {"name": "Hf", "structure": "hexagonal close-packed", "space_group": "P6_3/mmc (194)", "r²SCAN lattice constants, Å": [3.199, 3.199, 5.047], "r²SCAN bulk modulus, GPa": 110, "supercell": "96 sites, at least 12.79 Å from their images"}, "values": {"migration barrier, eV": {"r²SCAN": 0.87, "PBEsol": 0.69, "RPBE": 0.66, "optB86b-vdW": 0.66}, "vacancy's formation energy, eV": {"r²SCAN": 2.52, "PBEsol": 2.35, "RPBE": 2.24, "optB86b-vdW": 2.32}, "activation energy with equilibrium vacancies, eV": {"r²SCAN": 3.33, "PBEsol": 3.0, "RPBE": 2.86, "optB86b-vdW": 2.93}, "binding energy of the lowest pair, eV": {"r²SCAN": 0.05, "PBEsol": 0.04, "RPBE": 0.05, "optB86b-vdW": 0.05}, "activation energy at a fixed concentration of vacancies, eV": {"r²SCAN": 0.81, "PBEsol": 0.65, "RPBE": 0.61, "optB86b-vdW": 0.61}, "r²SCAN binding energy of a pair 5.5 Å apart, partly with the quicker settings, eV": -0.03, "the path's highest hop that moves the guest": {"in which": "the guest moves 3.4 Å", "its top over the lowest pair, eV": {"r²SCAN": 0.87, "PBEsol": 0.71, "RPBE": 0.67, "optB86b-vdW": 0.68}}, "directions": "That barrier is for travel within the (0 0 1) plane or any equivalent. A vacancy that goes further than 5.7 Å from the guest wasn't tried, and might open more directions at that barrier.", "migration barrier in all three dimensions (an upper bound), eV": {"r²SCAN": 0.89, "PBEsol": 0.69, "RPBE": 0.66, "optB86b-vdW": 0.66}, "agreement": "r²SCAN, PBEsol, RPBE and optB86b-vdW put the migration barrier from 0.66 to 0.87 eV, a spread of 24% of r²SCAN's value."}, "rates": {"about": "Each is log₁₀ of a rate in s⁻¹, as ν exp(−E/kT) with that functional's energy. ν is 2.6 THz, the frequency in a sine-shaped well of the limiting hop's r²SCAN height, length and mass. That leaves out the entropy and the number of equivalent hops, which can add two or more decades, and an error of 0.1 eV is 0.75 decades at 400 °C.", "one pair's passages over the highest saddle": {"100 °C": {"r²SCAN": 0.7, "PBEsol": 3.1, "RPBE": 3.5, "optB86b-vdW": 3.6}, "400 °C": {"r²SCAN": 5.9, "PBEsol": 7.2, "RPBE": 7.4, "optB86b-vdW": 7.5}, "800 °C": {"r²SCAN": 8.3, "PBEsol": 9.2, "RPBE": 9.3, "optB86b-vdW": 9.3}}, "one guest atom's, with equilibrium vacancies": {"100 °C": {"r²SCAN": -32.6, "PBEsol": -28.1, "RPBE": -26.2, "optB86b-vdW": -27.2}, "400 °C": {"r²SCAN": -12.6, "PBEsol": -10.1, "RPBE": -9.0, "optB86b-vdW": -9.5}, "800 °C": {"r²SCAN": -3.2, "PBEsol": -1.7, "RPBE": -1.0, "optB86b-vdW": -1.4}}}, "the lowest form, in r²SCAN": {"form": "The guest is on a site of Hf, 0.07 Å from its centre. Empty site: Hf (3.2 Å from the guest).", "guest's nearest atoms' distances, Å": {"Hf": [3.02, 3.02, 3.05, 3.05, 3.05, 3.09, 3.09, 3.15, 3.15, 3.18, 3.18]}, "guest's moment, μB": 3.09, "relaxation volume, Å³": -17.3, "atoms around the guest (x y z from it, Å)": "Hf 0.15 1.72 2.48; Hf -1.42 -0.99 2.48; Hf 1.63 -0.94 -2.41; Hf 0.06 1.78 -2.48; Hf -1.51 -0.94 -2.48; Hf -1.54 2.69 0.03; Hf -3.09 -0.01 0.03; Hf 3.15 0.00 0.09; Hf 1.57 -2.73 0.09; Hf 1.67 2.71 0.00; Hf -1.51 -2.80 0.00"}, "the highest saddle, in r²SCAN": {"on a hop in which": "the guest moves 3.4 Å", "guest's nearest atoms' distances, Å": {"Hf": [2.6, 2.84, 2.84, 3.03, 3.26, 3.26, 3.27, 3.27]}, "guest's moment, μB": 2.84, "relaxation volume, Å³": -15.0, "atoms around the guest (x y z from it, Å)": "Hf 2.25 -1.30 -0.01; Hf -1.10 0.63 2.54; Hf -1.09 0.63 -2.55; Hf -2.62 1.51 0.00; Hf 2.07 0.64 2.43; Hf 0.48 -2.11 2.43; Hf 2.07 0.64 -2.45; Hf 0.49 -2.12 -2.45"}, "path": {"about": "Energies here are r²SCAN's with the quicker settings, over form A, which is the lowest with the final ones. These hops can be repeated without end, and each round advances the guest by 2.77 Å along [1 2 0] on average.", "forms": {"A": {"energy, eV": 0.0, "form": "The guest is on a site of Hf, 0.07 Å from its centre. Empty site: Hf (3.2 Å from the guest)."}, "B": {"energy, eV": 0.0, "form": "The guest is on a site of Hf, 0.13 Å from its centre. Empty site: Hf (3.3 Å from the guest)."}}, "hops": [{"from": "A", "to": "B", "in which": "an atom of Hf moves 2.97 Å", "top, eV": 0.54}, {"from": "B", "to": "B", "in which": "the guest moves 3.4 Å", "top, eV": 0.87}, {"from": "B", "to": "B", "in which": "an atom of Hf moves 2.89 Å", "top, eV": 0.49}, {"from": "B", "to": "A", "in which": "an atom of Hf moves 2.97 Å", "top, eV": 0.54}]}, "run_times": ["r²SCAN relaxation of the perfect supercell, in our DFT code (96 atoms): 105 s on 16 vCPUs (AMD EPYC).", "r²SCAN single points at the full cutoff, on the fine mesh with a search for lower electronic states, and on the coarse mesh, in our DFT code, 2 runs (95 to 96 atoms): 1,486 to 1,832 s each on 32 vCPUs (AMD EPYC, Intel Xeon).", "single points in PBEsol, RPBE, optB86b-vdW, in our DFT code, 2 runs (95 to 96 atoms): 371 to 652 s each on 8 vCPUs (AMD EPYC).", "relaxations of a reference crystal or molecule in each functional, in our DFT code, 4 runs (2 atoms): 9 to 22 s each on 8 vCPUs (AMD EPYC).", "a search for forms and paths with the learned potential PET-MAD-S 1.6, which only proposes structures (95 atoms): 551 s on 8 vCPUs (AMD EPYC).", "a stretch of the search for the lowest path, which is many r²SCAN relaxations and elastic bands, in our DFT code (95 atoms): 1,160 s on one H100.", "r²SCAN single points at the full cutoff, on the fine mesh with a search for lower electronic states, and on the coarse mesh, in our DFT code, 5 runs (95 to 96 atoms): 59 to 101 s each on one H100.", "single points in PBEsol, RPBE, optB86b-vdW, in our DFT code, 2 runs (95 to 96 atoms): 51 to 207 s each on one H100.", "a search for single sites' forms with the learned potential PET-MAD-S 1.6, which only proposes structures, 2 runs (95 to 96 atoms): 79 to 109 s each on 4 vCPUs (AMD EPYC).", "r²SCAN relaxations of one site, in our DFT code, 2 runs (95 to 96 atoms): 364 to 1,920 s each on 8 vCPUs (AMD EPYC, AMD EPYC 9755)."]}